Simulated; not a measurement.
{"title": "C in place of Si, by its depth in Si(001)-2×1, calculated in a cell of four dimers", "sort": "surface segregation", "process": "epitaxy on Si from the vapour, or its doping, pretreatment or contamination", "equation": "C (deep) + Si (shallow) → C (shallow) + Si (deep)", "surface": "Si(001)-2×1, calculated in a cell of four dimers: rows of dimers, four to a cell. It is clean.", "series": [{"series": "surface segregation, as the face changes (dopant: C; crystal: Si; cover: none)", "what_changes": "the face", "here": "(001)-2×1 in a cell of four dimers"}, {"series": "surface segregation, as the dopant changes (crystal: Si; face: (001)-2×1 in a cell of four dimers; cover: none)", "what_changes": "the dopant", "here": "C"}], "method": {"slab": "The slab has 14 atomic layers, and was built at the bulk's r²SCAN+rVV10 lattice constants. Its lowest two layers are held, as is the underside's ending of H. The top's reconstruction and cover were chosen, and weren't tested against others. The dopant was relaxed from the lattice's sites. No other form, such as an interstitial, was searched for. For this record DFT relaxed all but the 32 held atoms of the slab's 128 (Si₁₁₁CH₁₆), in a periodic cell of 10.87 by 10.87 Å at 90° (1.18 nm²) that is 32.5 Å high. Any DFT that went into making the slab beforehand, as for its lattice constants, was done in our DFT code, another plane-wave PAW code.", "dft": "Plane-wave PAW DFT in VASP 6.6.1, with a cutoff of 500 eV, a 2×2 mesh of k-points shifted from Γ by 0.5 and 0.5 of a step, Gaussian smearing of 0.02 eV and a dipole correction. The PAW datasets are VASP's C_GW_new, H_GW and Si, whose projectors are applied in real space on slabs. Structures were converged on r²SCAN+rVV10's own forces, to 0.03 eV/Å unless a doubt says otherwise, by our optimiser, in which a learned potential only chooses the next point. Each energy is then a single point from a fresh start, with its total moment held at a whole number. Where a closed shell on a slab had orbitals that polarise easily, or a narrow gap, a start with opposed moments was tried too, and a triplet if that won, if the gap was narrow or, in r²SCAN+rVV10, if one atom had filled and empty levels close together. A molecule with a small gap was tried at other total moments. Other methods began from r²SCAN+rVV10's moments, and on a slab kept an open shell's total. The lowest state is given, and that search can miss a lower one. The values in HSE06-D3(BJ), rev-vdW-DF2 and RPBE are such single points on r²SCAN+rVV10's structures, and not those methods' own minima or saddles. RPBE has no dispersion term, so can put a state that dispersion binds, as it does a large adsorbed molecule, far too high. Short launches in RPBE start each run, seed its spins, and print the charges of r²SCAN+rVV10's orbitals, which they then hold still. Their energies and forces, of which VASP can warn, aren't used.", "search": "Each slab was relaxed by DFT from the built lattice, with no search for rebuilt forms, so a lower form may exist."}, "known_errors": ["This sort of step missed our check against measurements. Against 6 measured segregation enthalpies on Si(001) and Ge(001), r²SCAN+rVV10 was off by 0.29 eV on average (53% of their mean size), and too low in 4. On the same structures the error was 0.30 eV (53%) in HSE06-D3(BJ), 0.26 eV (47%) in rev-vdW-DF2, 0.28 eV (51%) in RPBE. Of 9 differences over 0.3 eV between those cases, r²SCAN+rVV10 had the right sign in 8, and was off by 0.39 eV (72%) on average. The references are all one laboratory's, from growth that may not have reached equilibrium, and no compound was checked. These checks, and any counts of repeated searches, are from calculations in our DFT code, another code. On our DFT code's structures for 81 cases, VASP's barriers and energies differed from that code's by a mean 0.016 eV in r²SCAN+rVV10 (1.4% of their mean size), by 0.009 eV or less in HSE06-D3(BJ) and RPBE (under 1%), and by 0.031 eV in rev-vdW-DF2 (3%). In the 38 quickest of 64 cases that were repeated whole, r²SCAN+rVV10's values differed by a median 0.013 eV (1%). But three of those searches ended with another path or site, and had values up to fourfold, or 1.5 eV, apart.", "In our DFT code, a finer k-mesh moved barriers and reaction energies by under 0.01 eV on average (under 1%), and by 0.17 eV at most.", "Segregation energies can depend more on the k-mesh than that average, where the dopant gives a carrier. A dopant can also give its carrier to the surface's own states, and its energy then needn't have levelled off by the deep reference's layer. Those tests were in our DFT code.", "Energies are electronic ones, extrapolated to no smearing, with no zero-point, thermal or entropy terms and no spin–orbit coupling. They hold for this slab and coverage, and the slab's size wasn't varied for this case."], "values": [{"quantity": "segregation energy to the top atomic layer", "definition": "The neutral slab's energy with the C atom there, less that with it in the ninth atomic layer, so it's negative where the shallower site is favoured. There is one C atom to 118 Å² of the face, so neither state is the dilute bulk's.", "eV": {"r²SCAN+rVV10": -0.82, "HSE06-D3(BJ)": -0.76, "rev-vdW-DF2": -0.65, "RPBE": -0.72}, "agreement": "The slab's 3 methods with dispersion agree on the sign, and span 0.17 eV, or 21% of r²SCAN+rVV10's value. RPBE, without dispersion, has the same sign as r²SCAN+rVV10."}, {"quantity": "segregation energy to the second atomic layer", "definition": "As for the value before, at this site.", "eV": {"r²SCAN+rVV10": -0.24, "HSE06-D3(BJ)": -0.12, "rev-vdW-DF2": -0.19, "RPBE": -0.24}, "agreement": "The slab's 3 methods with dispersion agree on the sign, and span 0.12 eV, or 50% of r²SCAN+rVV10's value. RPBE, without dispersion, has the same sign as r²SCAN+rVV10."}, {"quantity": "segregation energy to the third atomic layer (between the dimer rows)", "definition": "As for the value before, at this site.", "eV": {"r²SCAN+rVV10": 0.5, "HSE06-D3(BJ)": 0.51, "rev-vdW-DF2": 0.42, "RPBE": 0.43}, "agreement": "The slab's 3 methods with dispersion agree on the sign, and span 0.09 eV, or 18% of r²SCAN+rVV10's value. RPBE, without dispersion, has the same sign as r²SCAN+rVV10."}, {"quantity": "segregation energy to the third atomic layer (under a dimer row)", "definition": "As for the value before, at this site.", "eV": {"r²SCAN+rVV10": -0.67, "HSE06-D3(BJ)": -0.59, "rev-vdW-DF2": -0.62, "RPBE": -0.65}, "agreement": "The slab's 3 methods with dispersion agree on the sign, and span 0.08 eV, or 12% of r²SCAN+rVV10's value. RPBE, without dispersion, has the same sign as r²SCAN+rVV10."}, {"quantity": "segregation energy to the fourth atomic layer (between the dimer rows)", "definition": "As for the value before, at this site.", "eV": {"r²SCAN+rVV10": 0.4, "HSE06-D3(BJ)": 0.42, "rev-vdW-DF2": 0.34, "RPBE": 0.34}, "agreement": "The slab's 3 methods with dispersion agree on the sign, and span 0.08 eV, or 20% of r²SCAN+rVV10's value. RPBE, without dispersion, has the same sign as r²SCAN+rVV10."}, {"quantity": "segregation energy to the fourth atomic layer (under a dimer row)", "definition": "As for the value before, at this site.", "eV": {"r²SCAN+rVV10": -0.65, "HSE06-D3(BJ)": -0.66, "rev-vdW-DF2": -0.59, "RPBE": -0.6}, "agreement": "The slab's 3 methods with dispersion agree on the sign, and span 0.07 eV, or 11% of r²SCAN+rVV10's value. RPBE, without dispersion, has the same sign as r²SCAN+rVV10."}, {"quantity": "segregation energy to the sixth atomic layer", "definition": "As for the value before, at this site.", "eV": {"r²SCAN+rVV10": -0.05, "HSE06-D3(BJ)": -0.05, "rev-vdW-DF2": -0.05, "RPBE": -0.05}, "agreement": "The slab's 3 methods with dispersion agree on the sign, and span 0.00 eV. RPBE, without dispersion, has the same sign as r²SCAN+rVV10."}], "notes": ["HSE06-D3(BJ)'s exact exchange is on VASP's coarser grid (PRECFOCK = Fast). "], "states": {"about": "All of these are r²SCAN+rVV10's, unless a key names another method. An atom's number is its place in the cell, and a bonded neighbour is any atom within about 1.3 times the sum of the covalent radii, which at a saddle can be a mere contact. A slab's gap and edges are those of the whole thin slab at its k-points, surface states and underside included, so they aren't the material's own. Those points omit Γ, so they can overstate even the slab's gap, and serve only to compare states. The dipole is the whole cell's, and is positive where its positive end is on top. Bader's charges are left out where their basins were doubtful, and on a slab with covalent bonds between like atoms, where their signs can mislead. Hirshfeld's are on another scale, and are usually several times smaller. ", "each": [{"state": "C in the top atomic layer", "formula": "Si₁₁₁CH₁₆", "forms_relaxed_by_dft": 2, "bonded_neighbours_Å": {"C6": "Si8 1.80, Si13 1.87, Si12 1.87"}, "hirshfeld_charges_e": {"C6": -0.31}, "gap_eV": {"r²SCAN+rVV10": 0.44, "HSE06-D3(BJ)": 0.81}, "band_edges_from_the_vacuum_eV": {"r²SCAN+rVV10": {"highest_filled": -5.2, "lowest_empty": -4.76}, "HSE06-D3(BJ)": {"highest_filled": -5.34, "lowest_empty": -4.54}}, "dipole_e_Å": -0.09, "positions_Å": "C6 6.06 6.06 23.81; Si8 7.33 7.33 23.90; Si12 6.74 4.40 23.25; Si13 4.40 6.74 23.25"}, {"state": "C in the second atomic layer", "formula": "Si₁₁₁CH₁₆", "forms_relaxed_by_dft": 4, "bonded_neighbours_Å": {"C12": "Si4 1.93, Si6 1.93, Si20 2.01, Si22 2.07"}, "hirshfeld_charges_e": {"C12": -0.27}, "gap_eV": {"r²SCAN+rVV10": 0.39, "HSE06-D3(BJ)": 0.68}, "band_edges_from_the_vacuum_eV": {"r²SCAN+rVV10": {"highest_filled": -5.11, "lowest_empty": -4.72}, "HSE06-D3(BJ)": {"highest_filled": -5.23, "lowest_empty": -4.54}}, "dipole_e_Å": -0.17, "positions_Å": "Si4 8.62 3.60 23.63; Si6 6.24 5.91 23.67; C12 6.94 4.26 22.96; Si20 5.67 2.96 22.10; Si22 8.12 5.42 21.71"}, {"state": "C in the third atomic layer (between the dimer rows)", "formula": "Si₁₁₁CH₁₆", "forms_relaxed_by_dft": 2, "bonded_neighbours_Å": {"C20": "Si26 2.02, Si27 2.02, Si9 2.02, Si12 2.02"}, "hirshfeld_charges_e": {"C20": -0.25}, "gap_eV": {"r²SCAN+rVV10": 0.32, "HSE06-D3(BJ)": 0.66}, "band_edges_from_the_vacuum_eV": {"r²SCAN+rVV10": {"highest_filled": -5.25, "lowest_empty": -4.92}, "HSE06-D3(BJ)": {"highest_filled": -5.4, "lowest_empty": -4.74}}, "dipole_e_Å": -0.18, "positions_Å": "Si9 4.18 1.53 22.93; Si12 6.69 3.91 22.93; C20 5.44 2.72 21.89; Si26 6.61 1.51 20.77; Si27 4.26 3.93 20.77"}, {"state": "C in the third atomic layer (under a dimer row)", "formula": "Si₁₁₁CH₁₆", "forms_relaxed_by_dft": 2, "bonded_neighbours_Å": {"C22": "Si28 1.94, Si30 1.94, Si12 1.98, Si14 1.98"}, "hirshfeld_charges_e": {"C22": -0.28}, "gap_eV": {"r²SCAN+rVV10": 0.45, "HSE06-D3(BJ)": 0.77}, "band_edges_from_the_vacuum_eV": {"r²SCAN+rVV10": {"highest_filled": -5.32, "lowest_empty": -4.88}, "HSE06-D3(BJ)": {"highest_filled": -5.45, "lowest_empty": -4.68}}, "dipole_e_Å": -0.18, "positions_Å": "Si12 7.11 4.35 22.81; Si14 9.20 6.52 22.81; C22 8.15 5.44 21.52; Si28 9.31 4.26 20.51; Si30 7.00 6.61 20.50"}, {"state": "C in the fourth atomic layer (between the dimer rows)", "formula": "Si₁₁₁CH₁₆", "forms_relaxed_by_dft": 2, "bonded_neighbours_Å": {"C27": "Si38 2.02, Si35 2.03, Si21 2.03, Si20 2.03"}, "hirshfeld_charges_e": {"C27": -0.25}, "gap_eV": {"r²SCAN+rVV10": 0.36, "HSE06-D3(BJ)": 0.71}, "band_edges_from_the_vacuum_eV": {"r²SCAN+rVV10": {"highest_filled": -5.3, "lowest_empty": -4.94}, "HSE06-D3(BJ)": {"highest_filled": -5.46, "lowest_empty": -4.75}}, "dipole_e_Å": -0.18, "positions_Å": "Si20 5.24 2.91 21.75; Si21 2.91 5.23 21.76; C27 4.09 4.09 20.56; Si35 2.96 2.95 19.32; Si38 5.22 5.22 19.33"}, {"state": "C in the fourth atomic layer (under a dimer row)", "formula": "Si₁₁₁CH₁₆", "forms_relaxed_by_dft": 2, "bonded_neighbours_Å": {"C30": "Si22 1.97, Si24 1.97, Si40 1.98, Si38 1.99"}, "hirshfeld_charges_e": {"C30": -0.27}, "gap_eV": {"r²SCAN+rVV10": 0.37, "HSE06-D3(BJ)": 0.71}, "band_edges_from_the_vacuum_eV": {"r²SCAN+rVV10": {"highest_filled": -5.26, "lowest_empty": -4.9}, "HSE06-D3(BJ)": {"highest_filled": -5.4, "lowest_empty": -4.69}}, "dipole_e_Å": -0.14, "positions_Å": "Si22 7.93 5.64 21.47; Si24 5.64 7.93 21.47; C30 6.79 6.79 20.35; Si38 5.60 5.60 19.30; Si40 7.98 7.98 19.30"}, {"state": "C in the sixth atomic layer", "formula": "Si₁₁₁CH₁₆", "forms_relaxed_by_dft": 2, "bonded_neighbours_Å": {"C44": "Si52 1.99, Si38 2.00, Si36 2.00, Si54 2.02"}, "hirshfeld_charges_e": {"C44": -0.26}, "gap_eV": {"r²SCAN+rVV10": 0.47, "HSE06-D3(BJ)": 0.82}, "band_edges_from_the_vacuum_eV": {"r²SCAN+rVV10": {"highest_filled": -5.34, "lowest_empty": -4.87}, "HSE06-D3(BJ)": {"highest_filled": -5.49, "lowest_empty": -4.67}}, "dipole_e_Å": -0.16, "positions_Å": "Si36 7.91 2.88 18.91; Si38 5.62 5.22 18.90; C44 6.77 4.05 17.75; Si52 5.63 2.91 16.58; Si54 7.96 5.24 16.63"}, {"state": "C in the ninth atomic layer", "formula": "Si₁₁₁CH₁₆", "forms_relaxed_by_dft": 2, "bonded_neighbours_Å": {"C70": "Si59 2.00, Si76 2.01, Si77 2.01, Si62 2.01"}, "hirshfeld_charges_e": {"C70": -0.26}, "gap_eV": {"r²SCAN+rVV10": 0.45, "HSE06-D3(BJ)": 0.8}, "band_edges_from_the_vacuum_eV": {"r²SCAN+rVV10": {"highest_filled": -5.34, "lowest_empty": -4.88}, "HSE06-D3(BJ)": {"highest_filled": -5.48, "lowest_empty": -4.67}}, "dipole_e_Å": -0.16, "positions_Å": "Si59 4.28 4.28 14.82; Si62 6.60 6.60 14.86; C70 5.44 5.44 13.68; Si76 6.61 4.27 12.54; Si77 4.27 6.61 12.54"}]}, "run_times": ["r²SCAN+rVV10 relaxation in VASP, with the learned potential PET-MAD choosing the steps, 18 runs (128 atoms): 1,086 to 3,755 s each on 32 vCPUs (AMD EPYC, Intel Xeon).", "r²SCAN+rVV10 single point in VASP, after a rough start in RPBE, 18 runs (128 atoms): 1,241 to 4,352 s each on 32 vCPUs (AMD EPYC, Intel Xeon).", "rev-vdW-DF2 single point in VASP, after a rough start in RPBE, 8 runs (128 atoms): 1,023 to 1,738 s each on 32 vCPUs (AMD EPYC, Intel Xeon).", "RPBE single point in VASP, after a rough start in RPBE, 8 runs (128 atoms): 720 to 1,261 s each on 32 vCPUs (AMD EPYC, Intel Xeon).", "HSE06-D3(BJ) single point in VASP, after a rough start in RPBE, 8 runs (128 atoms): 2,395 to 4,940 s each on 32 vCPUs (AMD EPYC, Intel Xeon)."]}